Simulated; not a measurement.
{"formula": "Pt6SnGe", "space_group": "P4/mmm", "property": "band gap", "method": {"name": "HSE06, without phonons or spin–orbit coupling", "program": "dft", "known_error": "In our tests HSE06 closed several narrow gaps, of up to 0.3 eV, and an optical one of 0.75 eV. A zero can also be false where the real crystal has a lower symmetry."}, "structure": {"cell": {"a": 3.985, "c": 7.941}, "sites": [["Pt", "1a", 0, 0, 0], ["Pt", "1b", 0, 0, 0.5], ["Pt", "4i", 0, 0.5, 0.2573], ["Sn", "1c", 0.5, 0.5, 0], ["Ge", "1d", 0.5, 0.5, 0.5]], "relaxed_in": "r²SCAN", "starting_structure": "a calculated one from the Alexandria database"}, "values": {"band_gap_eV": 0.0, "band_gap_with_spin_orbit_eV": null}, "ground_state": {"method": "r²SCAN", "program": "dft", "energy_above_hull_meV_per_atom": 72, "band_gap_eV": 0.0, "band_gap_with_spin_orbit_eV": 0.0, "magnetic_order": "none"}, "notes_on_the_results": {"notes": ["HSE06 with spin–orbit coupling wasn't run, since so plain a metal would have no gap with it either.", "The remaining notes are on the crystal's structure and ground state.", "Spin–orbit coupling takes the ground state's density of states at the Fermi level from 0.32 to 0.40 per eV per atom."]}, "run_times": {"this_property": ["HSE06 single point with band energies (8 atoms, 128 k-points, bands at 3 k-points): 9 s on 16 vCPUs (AMD EPYC)."]}}